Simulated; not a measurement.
{"formula": "CdCl2", "space_group": "R-3m", "property": "the electronic and static permittivities, Born charges and optical vibrations at Γ", "method": {"name": "the dielectric response, starting from the crystal as relaxed in HSEsol", "program": "our DFT code", "run_in": "HSEsol", "as_run": ["Our DFT code calculated the response to a field and the vibrations at Γ by perturbation theory in HSEsol, for the relaxed crystal."], "by_quantity": ["birefringence: HSEsol, of the electrons alone, at long wavelengths; in size", "refractive index: HSEsol, of the electrons alone, at long wavelengths"], "in_general": "Perturbation theory gives the electronic permittivity and, except in most magnets, the Born charges. Where it can't take the ground state's functional, another stands in. Harmonic vibrations give the ions' part. Against measurements, r²SCAN's electronic permittivity was typically 5% off (HSE06's 2%), at worst 31% high or 66% low, and the top frequency 3%. Across 120 crystals, r²SCAN's static permittivity was typically 4% off below 20, and 21% above. Our DFT code gives the electrons' response and force constants. A repeat uses VASP. Our own scripts take slopes where runs give only forces or Berry phases, impose symmetry and sum rules, find the modes, and apply Gonze and Lee's formulas."}, "notes": ["Our DFT code calculated the response to a field and the vibrations at Γ by perturbation theory in HSEsol, for the relaxed crystal."], "structure": {"cell": {"a": 3.825, "c": 18.95}, "sites": [["Cd", "3a", 0, 0, 0], ["Cl", "6c", 0, 0, 0.259]], "relaxed_in": "HSEsol", "starting_structure": "a measured one from the Crystallography Open Database"}, "values": {"electronic_permittivity": 2.99, "static_permittivity": 5.9, "refractive_index": 1.729, "birefringence": 0.202, "lowest_optical_vibration_at_Γ_in_cm⁻¹": 130, "highest_vibration_at_Γ_without_the_longitudinal_shift_in_cm⁻¹": 224, "highest_vibration_at_Γ_with_the_longitudinal_shift_in_cm⁻¹": 238}, "notes_on_the_results": {"notes": ["Electronic permittivity ε∞, with the ions held: 3.22 in the plane of a and b and 2.53 along c, with a mean of 2.99. Well below the gap and above the vibrations, the mean gives a refractive index of 1.729, and the birefringence is 0.202, with the lower index for a field along c.", "Born charges in e, as means over directions: Cd +2.23 (principal values +1.41, +2.65 and +2.65), Cl −1.12 (principal values −1.32, −1.32 and −0.70).", "Static permittivity, with the ions free and the cell held: 7.33 in the plane of a and b and 3.15 along c, with a mean of 5.94. Of the 2.95 that the ions add to the mean, 2.74 comes from the vibration at 155 cm⁻¹ (kinetic energy 61% Cl and 39% Cd). The polar vibrations' mean frequency, weighted by what each adds and taken over inverse squares, is 158 cm⁻¹.", "Optical vibrations at Γ, without the longitudinal shift, in cm⁻¹: 130 (×2), 155* (×2), 213*, 224. Those marked * are infrared-active. The lowest one's kinetic energy is 100% Cl, and the highest one's 100% Cl. With the field that a long polar wave brings, the highest frequency in any direction is 238 cm⁻¹, and that vibration's kinetic energy is 61% Cl and 39% Cd."]}, "run_times": {"this_calculation": ["Our DFT code, HSEsol DFPT Γ-point phonons with their ground state (3 atoms, 108 k-points): 33 s on 16 vCPUs (AMD EPYC).", "Our DFT code, HSEsol single point (3 atoms, 32 k-points): 3 s on 16 vCPUs (AMD EPYC).", "Our DFT code, HSEsol DFPT permittivity and Born charges with their ground state (3 atoms, 32 k-points, 256-point k-mesh for the field's response in a reduced basis, 48-point k-mesh for the exact exchange in that response): 4.1 min on 16 vCPUs (AMD EPYC).", "Together these used 75 vCPU-minutes."]}}